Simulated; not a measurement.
{"formula": "VPd3", "space_group": "I4/mmm", "property": "magnetic ground state among collinear orders", "method": {"name": "r²SCAN", "program": "dft", "known_error": "On metals of V to Ni other than oxides and halides in our tests, it told rightly whether a magnet has a net moment or is an antiferromagnet in 82 of 96, made strong magnets' net moments 14% too large on average, and gave moments to 13 of 22 that have no magnetic order."}, "notes": ["The moments are spins alone, and a site's is that within a sphere whose radius is about 0.4 of its atom's shortest bond.", "A label such as Pd1 counts that element's sites, in the structure's order.", "r²SCAN can give a metal moments that are too large, or that the real one lacks, and can choose the wrong order."], "caution": "Some of these results are doubtful; see the notes after them.", "values": {"magnetic_order": "antiferromagnetic", "kind_of_order_is_decided_in_this_method": true, "net_moment_μB_per_formula_unit": 0.0, "site_moments_μB": {"V": [1.61, -1.61], "Pd1": [0.07, -0.07]}, "list_of_orders": [{"order": "the ground state's order (spins opposed in all of the V–V pairs at 3.86 Å and half at 4.75 Å)", "energy_meV_per_magnetic_atom": -80}, {"order": "spins opposed in half of the V–V pairs at 3.86 Å and half at 4.75 Å", "energy_meV_per_magnetic_atom": -54}, {"order": "spins opposed in none of the V–V pairs at 3.86 Å and all at 4.75 Å", "energy_meV_per_magnetic_atom": -35}, {"order": "parallel spins", "energy_meV_per_magnetic_atom": 0}]}, "structure": {"cell": {"a": 3.849, "c": 7.826}, "sites": [["V", "2a", 0, 0, 0], ["Pd", "2b", 0, 0, 0.5], ["Pd", "4d", 0, 0.5, 0.25]], "relaxed_in": "r²SCAN", "starting_structure": "a measured one from the Crystallography Open Database"}, "ground_state": {"method": "r²SCAN", "program": "dft", "energy_above_hull_meV_per_atom": 0}, "notes_on_the_results": {"notes": ["By their coarse meshes of k-points, the list's energies can be several meV off.", "Spins are opposed in all of the V–V pairs at 3.85 Å and in half at 4.77 Å. The spins form alternating (110) layers, 2.7 Å apart.", "This is the lowest state found from five collinear starts. The list's distances and energies, per V, are from rougher runs with fewer k-points, on the structure relaxed from parallel spins. With the two compared states relaxed and with the full k-points, this state lies 80 meV per V below parallel spins. The list leaves out the state without moments, which lies at +91."]}}